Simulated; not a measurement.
{"formula": "W", "space_group": "Pm-3n", "property": "dilute substitutional solute", "of": {"solute": "Ag"}, "method": {"name": "r²SCAN supercell, relaxed in a fixed cell and corrected for its strain", "program": "dft", "known_error": "In pure non-magnetic metals, plain r²SCAN missed 22 measured heats of solution by 0.13 eV on average and up to 0.5, 32 changes of volume by 0.6 Å³ and up to 3.8, with transition metals' the worst, and 18 bindings with a vacancy by 0.07 eV and up to 0.2, and all three heats at saturation were 0.3 to 0.7 eV too high."}, "notes": ["One atom of Ag took the place of one of W in a supercell of 64 atoms that repeats every 10.1 Å, and the atoms were relaxed in the fixed cell. Each of two unlike sites was calculated.", "No site between the atoms was calculated. Each relaxation kept its starting symmetry, so a lower form with less would have been missed. Zero-point motion and the entropy of vibrations are left out.", "An element's sites are numbered in the order in which the structure lists them.", "The values leave out spin–orbit coupling.", "The remaining notes are on the crystal's structure and ground state.", "A real form can lie above another if it is made at high pressure or temperature. DFT can also misrank two forms, as r²SCAN puts rutile above anatase, and hcp Co above bcc."], "structure": {"cell": {"a": 5.054}, "sites": [["W", "2a", 0, 0, 0], ["W", "6c", 0.25, 0, 0.5]], "relaxed_in": "r²SCAN", "starting_structure": "a calculated one from the Open Quantum Materials Database"}, "values": {"replaces": "W", "site": ["W", "2a", 0, 0, 0], "heat_of_solution_from_its_element_eV": 2.22, "the_same_with_the_replaced_atom_put_in_its_reference_form_eV": 2.11, "heat_of_solution_at_saturation_eV": null, "change_of_volume_Å3_per_solute_atom": -0.8, "strongest_binding_with_a_neighbouring_vacancy_eV": 0.42}, "ground_state": {"method": "r²SCAN", "program": "dft", "energy_above_hull_meV_per_atom": 111, "magnetic_order": "none"}, "notes_on_the_results": {"notes": ["Its heat of solution on W1 is 2.11 eV, counted from fcc Ag (space group Fm-3m). It would be 2.81 eV on W2. None of the compounds of Ag that were calculated would form first, so the heat at saturation is the same. The higher that is, the less dissolves. The heats in these notes put the replaced atom in its element's reference form, which by this method lies 110 meV per atom below the host. That lowers them by as much, or by more where a compound sets one. The heat at saturation isn't settled for this form of the host, and is only for information.", "Relaxing moves the nearest atoms: 12 W by 0.01 Å outwards on average. By the cell's stress and the host's bulk modulus, each atom of Ag would shrink the crystal by 0.8 Å³, or 5% of a mean atom's volume. The Ag has next to no moment.", "Its binding energy with a vacancy of W2 at 2.83 Å is 0.42 eV, so they attract. There the Ag, which is on W1, moves 0.06 Å towards the empty site. That is counted from the solute and the vacancy in cells of their own, with every cell corrected for its strain.", "The remaining notes are on the crystal's structure and ground state.", "The crystal lies 111 meV per atom above another structure of this formula, a measured one (COD 9006486) in space group Im-3m."]}, "run_times": {"this_property": ["Choice of a supercell: 2 s on 16 vCPUs (AMD EPYC).", "r²SCAN single point, 3 runs (8 atoms, 1,024 k-points): 7 to 11 s each on 4 vCPUs (AMD EPYC), summing to 27 s.", "r²SCAN single point, 9 runs: from 28 s (64 atoms, 3×3×3 k-mesh, spin-polarised) to 5.0 min (63 atoms, 128 k-points) on 16 vCPUs (AMD EPYC), summing to 19 min.", "r²SCAN relaxation in a fixed cell, 8 runs (3×3×3 k-mesh): from 19 s (64 atoms, 3 steps) to 1.9 min (63 atoms, 6 steps) on 16 vCPUs (AMD EPYC), summing to 8.8 min.", "Together these used 7.5 vCPU-hours.", "Its runs, timed or not, include those on the perfect crystal, but not any shared ones behind its elements' energies and its competing phases."]}}